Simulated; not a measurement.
{"material": "A free film of tetragonal (P4₂/nmc) HfO2 with (100) faces, 8 layers of cations thick, in a 2×1 cell, at its crystal's own lattice, bare", "series": ["A free film of tetragonal (P4₂/nmc) HfO2 with (100) faces, 8 layers of cations thick, at its crystal's own lattice, bare. What changes is the cell, in which a larger one allows more reconstructions.", "A free film of a compound in the phase tetragonal (P4₂/nmc) with (100) faces, 8 layers of cations thick, in a 2×1 cell, at its crystal's own lattice, bare. What changes is the compound."], "method": "Plane-wave PAW DFT in VASP 6.6.1, with static nuclei and a 600 eV cutoff, on a neutral periodic film of Hf32O64 with 14 Å of vacuum and a dipole correction. It was cut from the crystal's r²SCAN+rVV10 structure (indexed on a cell of 3.565, 3.565 and 5.157 Å at 90.0°, 90.0° and 90.0°), with a face of 10.314 × 7.131 Å at 90.0°. Energies are on a 1×1 k-mesh that is shifted off Γ. Levels are on a 1×2 one with Γ, which can miss a band's edge, and so are HSE06's energies, as differences from r²SCAN+rVV10's. One-shot HSE06 is HSE06's energy and levels on r²SCAN+rVV10's orbitals, without self-consistency. There is no vibrational energy, substrate or electrode. The learned potential PET-MAD, with an electrostatic term of ours, relaxed 624 arrangements of a face on 2 cuts of the crystal, with the inside held, and then 44 whole films. It also relaxed 8 starts made from the forms that like films take at another thickness or strain, in a smaller cell or in a like compound. This film comes from such a start. With steps from PET-MAD, r²SCAN+rVV10 relaxed 8 structures, and this is the lowest that keeps the phase. The others ended -1.56, -1.57, -1.71, -4.03, -4.03, -4.26 and -4.56 eV from it. One that only DFT keeps may have little or no barrier against leaving its phase. No larger cell was searched, and no other phase unless this film or a like one fell into it. Every atom was free, with no symmetry. The other functionals' values are single points on that structure and on its crystal's. By our own marks, a film keeps its phase if at most a twentieth of its middle layers' bonds break, as few are new, and as vectors they lie within 0.3 Å of the crystal's on average, and keep 40% of the differences between their lengths. A bond that moves by over 1.2 Å counts as broken.", "known_errors": ["r²SCAN+rVV10's bare surface energies, as means over Wulff shapes, against 17 measured on oxides, nearly all by calorimetry on powders: 28% off on average (our mark is 25%), and 7 are too large in size; the changes between them are 79% off (mark 50%), and 37 of 49 go the right way. This missed our marks. The measurements disagree too: monoclinic ZrO2 has 3.45 J/m² by its heat of solution (Radha et al., 2009), and 1.93 by that of adsorbing water (Drazin and Castro, 2015).", "r²SCAN+rVV10's shifts of the outer atoms, against 18 from diffraction on TiO2, Al2O3, MgO and ZnO: 64% off on average (our mark is 40%), and 12 are too large in size; 16 of 18 have the right sign. This missed our marks.", "The crystals' ionisation energies in HSE06, one-shot or self-consistent, against 9 from photoemission on oxides and GaN: 7% off on average (our mark is 10%), and 3 are too large in size; the changes between them are 71% off (mark 50%), and 24 of 27 go the right way. This missed our marks.", "A search with twice the effort, from another seed, found a lower form, by over 0.02 J/m², in 0 of 40 bare films that keep their phase. The largest gain was 0.00 J/m², or 0% of their mean surface energy.", "The records give the forms so found, but a film with no such start may have missed as much.", "In PBEsol, Quantum ESPRESSO's energies for each area differ from VASP's by 1.1% on average, in 82 of our bare films.", "On average over the 348 of our bare HfO2 films that had both, one-shot HSE06 differs from self-consistent HSE06 by 0.3% in the energy for each area, +0.05 eV (+0.6%) in the ionisation energy and +0.13 eV (+2.5%) in the gap.", "Another code, our DFT code, with its own PAW files, puts the polar, antipolar and tetragonal crystals' r²SCAN+rVV10 energies over the monoclinic's within 2.1 meV per cation of VASP's, and within 3.5%."], "doubts": ["Some of these results are doubtful; see the notes after them."], "thickness_at_the_crystal's_density_nm": 1.43, "r²SCAN+rVV10_phase": "Of the 192 bonds that its middle has as cut, it has broken 7, and it has made 0 new. As vectors they lie 0.27 Å from the crystal's, and have 86% of the differences between their lengths. The coordination there is 6.7. So it keeps its phase. It is only metastable, as another film that was found lies 4.56 eV a cell (142 meV per cation) lower in r²SCAN+rVV10, at the same lattice. Of the 160 bonds that that one's middle has as cut, it has broken 19, and it has made 0 new. As vectors they lie 0.38 Å from the crystal's, and have 145% of the differences between their lengths. The coordination there is 6.3. So it has left its phase, as it was cut. Of the compound's crystals that we calculated, each turned and strained to fit, the nearest to its middle is tetragonal (P4₂/nmc), with the atoms a root-mean-square 0.46 Å off, and the next is cubic P-43m (the rhombohedral R3m phase before any strain), at 0.51 Å. That is no close fit.", "energies": {"about": "The film's energy over that of its crystal, for the area of its two faces, so it's their mean.", "surface_energy_J_per_m2": {"r²SCAN+rVV10": 2.08, "r²SCAN": 1.798, "PBEsol": 1.698, "LDA": 1.999, "one-shot HSE06": 1.653, "spread_as_percent_of_the_main_value": 21}, "the_compound's_usual_phase": "monoclinic (P2₁/c)", "the_film's_energy_over_that_phase's_crystal_meV_per_cation": {"r²SCAN+rVV10": 724.6, "r²SCAN": 663.4, "PBEsol": 621.9, "LDA": 688.0, "one-shot HSE06": 629.7}, "its_own_crystal's_part_of_that_meV_per_cation": {"r²SCAN+rVV10": 127.8, "r²SCAN": 147.5, "PBEsol": 134.8, "LDA": 114.6, "one-shot HSE06": 155.5}}, "r²SCAN+rVV10_stress": {"about": "The film's stress beyond its crystal's, as the mean of its two faces. It's positive where a face would shrink, and x is along the cell's first axis.", "surface_stress_N_per_m": {"xx": 0.49, "yy": 8.3, "xy": -0.23}}, "levels_eV": {"the_top's_vacuum_over_the_bottom's": {"r²SCAN+rVV10": -1.6, "r²SCAN": -1.61, "PBEsol": -1.52, "LDA": -1.5}, "about_the_edges": "Against the vacuum beside each face. The film's own edges are its last filled and first empty levels, wherever in the film they lie. The crystal's edges are those of the bulk, placed by the mean potential at the middle layers' cations, so they leave out surface states and confinement.", "the_film's_own_edges": {"r²SCAN+rVV10": {"top": {"ionisation_energy": 5.16, "electron_affinity": 2.32}, "bottom": {"ionisation_energy": 6.76, "electron_affinity": 3.92}, "gap": 2.84}, "one-shot HSE06": {"top": {"ionisation_energy": 5.93, "electron_affinity": 1.85}, "bottom": {"ionisation_energy": 7.53, "electron_affinity": 3.45}, "gap": 4.08}}, "the_crystal's_edges": {"r²SCAN+rVV10": {"top": {"ionisation_energy": 7.15, "electron_affinity": 1.97}, "bottom": {"ionisation_energy": 8.74, "electron_affinity": 3.57}, "gap": 5.17}, "one-shot HSE06": {"top": {"ionisation_energy": 7.85, "electron_affinity": 1.51}, "bottom": {"ionisation_energy": 9.45, "electron_affinity": 3.11}, "gap": 6.34}}}, "r²SCAN+rVV10_structure": {"about": "Coordinations are Hoppe's effective ones, with their weighted bond lengths. An anion's charge is Bader's, with its hydrogens'. A face's anions are those down to 1.2 Å under its outer layer of cations.", "space_group_within_0.05_A": "P1", "its_cut_leaves_two_like_faces": true, "the_crystal": {"coordination": 6.8, "bond_A": 2.143, "bader_charge_e": 2.67, "anions": ["16 O on 4 cations at 2.21 Å, -1.34 e"]}, "layers_of_cations_from_the_top": {"coordination": [5.6, 6.3, 6.9, 6.6, 6.7, 6.5, 6.5, 4.6], "bond_A": [2.121, 2.123, 2.156, 2.139, 2.141, 2.138, 2.133, 2.052], "bader_charge_e": [2.61, 2.64, 2.67, 2.67, 2.67, 2.66, 2.65, 2.57]}, "spacings_between_them_A": [1.512, 1.934, 1.757, 1.824, 1.767, 1.918, 1.612], "their_changes_from_the_crystal's_percent": [-15.2, 8.5, -1.5, 2.3, -0.9, 7.6, -9.6], "each_face's_anions_and_any_foreign_ones_inside": {"top": ["2 O on 2 cations at 2.05 Å, -1.26 e", "6 O on 3 cations at 2.15 Å, -1.31 e"], "bottom": ["1 O on 1 cation at 1.77 Å, -1.07 e", "1 O on 2 cations at 2.01 Å, -1.30 e", "6 O on 3 cations at 2.13 Å, -1.30 e"]}, "cell_A": [[10.314, 0.0, 0.0], [0.0, 7.131, 0.0], [0.0, 0.0, 29.1]], "fractional_positions": {"O": "0.9460 0.0011 0.7596; 0.4400 0.9991 0.7594; 0.6489 0.4773 0.7483; 0.1500 0.5130 0.7454; 0.9160 0.5000 0.7390; 0.4155 0.5059 0.7378; 0.6613 0.0031 0.7348; 0.1633 0.0005 0.7318; 0.8952 0.2166 0.6826; 0.3947 0.2233 0.6811; 0.8992 0.7813 0.6808; 0.3958 0.7862 0.6806; 0.6487 0.7245 0.6790; 0.1436 0.2773 0.6752; 0.6466 0.2681 0.6750; 0.1467 0.7310 0.6724; 0.8485 0.4955 0.6241; 0.6013 0.9918 0.6240; 0.3444 0.5044 0.6214; 0.1057 0.0096 0.6178; 0.8581 0.0032 0.6125; 0.3584 0.0060 0.6098; 0.5888 0.5023 0.6093; 0.0883 0.4949 0.6027; 0.6517 0.2386 0.5630; 0.6431 0.7553 0.5570; 0.8898 0.7363 0.5564; 0.3923 0.7387 0.5546; 0.3970 0.2688 0.5545; 0.9017 0.2663 0.5545; 0.1402 0.7635 0.5537; 0.1535 0.2458 0.5440; 0.5991 0.4868 0.4991; 0.5931 0.0093 0.4984; 0.8519 0.0012 0.4954; 0.8520 0.5002 0.4949; 0.3456 0.5123 0.4919; 0.3484 0.9885 0.4907; 0.0991 0.5192 0.4850; 0.0996 0.9893 0.4839; 0.6646 0.7479 0.4482; 0.3884 0.2521 0.4336; 0.8874 0.2420 0.4328; 0.6410 0.2481 0.4325; 0.9083 0.7679 0.4306; 0.1423 0.2576 0.4291; 0.4083 0.7390 0.4279; 0.1655 0.7538 0.4110; 0.5945 0.9762 0.3813; 0.6011 0.5165 0.3772; 0.8482 0.5087 0.3772; 0.8515 0.9973 0.3684; 0.3546 0.0299 0.3641; 0.3533 0.4728 0.3636; 0.0955 0.0317 0.3593; 0.0885 0.4797 0.3571; 0.6095 0.2512 0.3154; 0.8616 0.2776 0.3108; 0.8580 0.7264 0.3091; 0.6150 0.7427 0.3084; 0.3535 0.7545 0.3055; 0.1151 0.7592 0.3031; 0.2326 0.2549 0.2866; 0.7558 0.0122 0.2404", "Hf": "0.5224 0.7652 0.7347; 0.0273 0.2395 0.7344; 0.5296 0.2396 0.7340; 0.0308 0.7621 0.7331; 0.7703 0.4960 0.6933; 0.2736 0.5033 0.6906; 0.7480 0.9937 0.6737; 0.2483 0.0068 0.6707; 0.9888 0.2557 0.6172; 0.5018 0.2496 0.6157; 0.0005 0.7479 0.6152; 0.4953 0.7457 0.6144; 0.7461 0.4971 0.5597; 0.2507 0.5041 0.5571; 0.7471 0.9952 0.5532; 0.2498 0.9996 0.5510; 0.9868 0.7522 0.4944; 0.4921 0.2502 0.4931; 0.0033 0.2581 0.4916; 0.4988 0.7472 0.4912; 0.7442 0.4966 0.4372; 0.2517 0.5058 0.4307; 0.7538 0.9904 0.4301; 0.2437 0.0093 0.4294; 0.5114 0.2415 0.3752; 0.9657 0.2527 0.3681; 0.9839 0.7571 0.3609; 0.4825 0.7506 0.3597; 0.7330 0.5051 0.3200; 0.2292 0.5181 0.3112; 0.2313 0.9907 0.3107; 0.7350 0.9968 0.3005"}}, "notes_on_the_results": {"doubts": ["Any faces with which it leaves its phase are passed over, so its faces needn't be those that it has at other thicknesses.", "No barrier towards the lower film was calculated, so this one may only rest on a shoulder on the way there."]}, "run_times": ["a crystal's r²SCAN+rVV10 relaxation in VASP, with steps from PET-MAD, 6 runs (12 atoms): 264 to 519 s each on 8 vCPUs (AMD EPYC).", "a search of the faces with the learned potential PET-MAD, 5 runs (48 to 96 atoms): 226 to 976 s each on 16 vCPUs (AMD EPYC, Intel Xeon).", "a film's r²SCAN+rVV10 relaxation in VASP, with steps from PET-MAD, 22 runs (48 to 96 atoms): 690 to 2,378 s each on 16 vCPUs (AMD EPYC, Intel Xeon).", "relaxations with the learned potential PET-MAD, 6 runs (48 to 96 atoms): 96 to 174 s each on 8 vCPUs (AMD EPYC, Intel Xeon).", "a film's single points in VASP, in r²SCAN+rVV10, r²SCAN, PBEsol and the LDA, with Bader's charges by critic2 (96 atoms): 2,325 s on 16 vCPUs (AMD EPYC).", "a film's one-shot HSE06 single point in VASP, after one in r²SCAN+rVV10 (96 atoms): 1,298 s on 32 vCPUs (AMD EPYC).", "a crystal's single points in VASP, in r²SCAN+rVV10, r²SCAN, PBEsol and the LDA, with Bader's charges by critic2, 2 runs (12 to 24 atoms): 278 to 288 s each on 8 vCPUs (AMD EPYC).", "a crystal's one-shot HSE06 single point in VASP, after one in r²SCAN+rVV10 (24 atoms): 197 s on 16 vCPUs (AMD EPYC).", "a crystal's one-shot HSE06 single point in VASP, after one in r²SCAN+rVV10, 2 runs (12 atoms): 135 to 157 s each on 8 vCPUs (AMD EPYC).", "a crystal's r²SCAN+rVV10 relaxation in VASP, with steps from PET-MAD, 3 runs (12 to 24 atoms): 415 to 482 s each on 16 vCPUs (AMD EPYC).", "a crystal's single points in VASP, in r²SCAN+rVV10, r²SCAN, PBEsol and the LDA, with Bader's charges by critic2 (12 atoms): 176 s on 16 vCPUs (AMD EPYC)."]}